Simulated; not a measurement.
{"formula": "C24H16Cl4I2N4O4Ru2", "space_group": "P-1", "property": "Mössbauer parameters", "of": {"nucleus": "99Ru"}, "method": {"name": "r²SCAN+rVV10", "program": "dft", "known_error": "In our tests its isomer shifts missed 11 measured ones by 0.06 mm/s on average, of a range of 1.9."}, "notes": ["The parameters are for atoms at rest. Velocities are for the γ ray of 89.4 keV. The coupling is eQVzz, for the excited level's tabulated quadrupole moment Q of +231 mb (Stone, IAEA, INDC(NDS)-0833, 2021).", "The isomer shift is against Ru metal, from the density at the nucleus by a straight line that is fitted to the measured shifts of 11 sites. Four of those are complex ions, which we calculated in salts of our own choice. We haven't compared this nucleus's calculated couplings with measured ones.", "Spin–orbit coupling is left out, which can move the gradients at and beside I. In our tests it moved some heavy elements' by next to nothing, and Bi's in Bi₂Se₃ by over half.", "The remaining notes are on the crystal's structure and ground state.", "In a crystal of molecules, the gap in r²SCAN+rVV10 was typically 35 to 45% narrower than by G₀W₀ in our tests."], "values": {"sites": {"Ru": {"isomer_shift_mm_per_s": -0.18, "quadrupole_coupling_mm_per_s": 0.96, "Vzz_1e21_V_per_m2": 12.4, "asymmetry": 0.21, "Vzz_axis": "at 88° to its shortest bond (to C)"}}}, "structure": {"cell": {"a": 6.629, "b": 9.339, "c": 12.88, "alpha": 71.04, "beta": 80.44, "gamma": 84.08}, "sites": [["N", "2i", 0.0863, 0.2748, 0.1627], ["N", "2i", 0.4081, 0.2022, 0.2701], ["H", "2i", 0.0816, 0.6087, 0.2102], ["H", "2i", 0.1269, 0.7912, 0.9114], ["H", "2i", 0.2288, 0.3447, 0.8826], ["H", "2i", 0.2445, 0.806, 0.5664], ["H", "2i", 0.337, 0.5521, 0.9421], ["H", "2i", 0.3366, 0.5563, 0.2862], ["H", "2i", 0.3787, 0.9624, 0.6582], ["H", "2i", 0.3842, 0.5365, 0.5988], ["Ru", "2i", 0.2757, 0.0717, 0.1942], ["C", "2i", 0.0338, 0.5223, 0.1819], ["C", "2i", 0.0837, 0.7007, 0.8854], ["C", "2i", 0.1298, 0.9645, 0.1343], ["C", "2i", 0.1453, 0.3842, 0.1973], ["C", "2i", 0.1409, 0.452, 0.8689], ["C", "2i", 0.2014, 0.5659, 0.9025], ["C", "2i", 0.3245, 0.3445, 0.2559], ["C", "2i", 0.3653, 0.7589, 0.6168], ["C", "2i", 0.4009, 0.4417, 0.3003], ["C", "2i", 0.4411, 0.8478, 0.6676], ["C", "2i", 0.4437, 0.6108, 0.6347], ["C", "2i", 0.458, 0.9029, 0.2294], ["O", "2i", 0.0308, 0.8936, 0.1067], ["O", "2i", 0.43, 0.2005, 0.7465], ["I", "2i", 0.0085, 0.656, 0.4542], ["Cl", "2i", 0.0578, 0.991, 0.3679], ["Cl", "2i", 0.4913, 0.1941, 0.0251]], "relaxed_in": "r²SCAN+rVV10", "starting_structure": "a measured one from the Crystallography Open Database"}, "ground_state": {"method": "r²SCAN+rVV10", "program": "dft", "energy_above_hull_meV_per_atom": 210, "magnetic_order": "none"}, "notes_on_the_results": {"notes": ["By Löwdin's projections, Ru's d orbitals hold 6.89 electrons, and dxy + dx²−y² − (dxz + dyz)/2 − dz² is −0.11, with z along the axis of Vzz. These counts move charge from anions to cations, so they compare only between sites with like neighbours, and to about 0.03 electron. A positive imbalance makes Vzz more positive, but uneven p orbitals, which aren't counted, often outweigh it."]}, "run_times": {"this_property": ["r²SCAN+rVV10 single point with electric field gradients (56 atoms, 60 k-points): 26 s on 16 vCPUs (AMD EPYC).", "r²SCAN+rVV10 single point (56 atoms, 60 k-points): 52 s on 16 vCPUs (AMD EPYC).", "Together these used 21 vCPU-minutes."]}}